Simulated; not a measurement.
{"title": "On bare monoclinic HfO₂(-111), one Hf atom takes 1 OiPr", "sort": "removal by an acid", "process": "A model of a step in thermal atomic layer etching. Materials and reagents are varied systematically, so this pair needn't be a known or workable etch.", "surface": "bare monoclinic HfO₂(-111). The reacting atom is one of the top Hf atoms, chosen for its low coordination. It starts with 6 O as neighbours.", "notation": "Each energy is that of its equation's right side less the left, so it's negative where energy is released. What isn't in square brackets is a gas. OiPr is isopropoxide.", "series": [{"series": "On oxides, a metal atom takes 1 OiPr", "what_changes": "the surface", "here": "bare monoclinic HfO₂(-111)"}, {"series": "On bare monoclinic HfO₂(-111), one Hf atom takes 1 of an anionic ligand", "what_changes": "the ligand", "here": "OiPr"}, {"series": "On bare monoclinic HfO₂(-111), one Hf atom takes one OiPr after another", "what_changes": "their number", "here": 1}], "method": {"slab": "The slab was cut from the bulk crystal, with 3 trilayers, of which the lowest is held. Its back is bare and relaxed. For this record DFT relaxed all but the 36 held atoms of the slab's 108 (Hf₃₆O₇₂), in a periodic cell of 11.87 by 12.09 Å at 114° (1.31 nm²) that is 27.5 Å high.", "dft": "Plane-wave PAW DFT in our DFT code, with a cutoff of 570 eV (around which the plane waves fade out), the Γ point alone, Gaussian smearing of 0.02 eV and a dipole correction. Each gas is one molecule in a box, at the same cutoff. Structures were converged on r²SCAN+rVV10's own forces, to 0.03 eV/Å unless a doubt says otherwise, by our optimiser, in which a learned potential only chooses the next point. Each energy is then a single point with a search for lower electronic states, magnetic ones included. The values in HSE06-D3(BJ), rev-vdW-DF2, RPBE and ωB97M-V are such single points on r²SCAN+rVV10's structures, and not those methods' own minima or saddles. RPBE has no dispersion term, so can put a state that dispersion binds, as it does a large adsorbed molecule, far too high.", "search": "Each changed surface was searched with the potential PET-MAD-S 1.6, learned from r²SCAN without spin, with D3(BJ) added, in 432 relaxations from random starts, short hot dynamics, ligands placed anew, hops of anions and hops of protons. Only forms in which every ligand is whole and bonded to the reacting atom, and no other metal atom has moved by over 1.6 Å, were counted. Those counts include a deeper search, from new starts and with more moves of anions, for the surface with 1 OiPr on its Hf atom and 1 H on its O atoms. Molecules' shapes and spins were searched with the learned potential OrbMol-v2. DFT relaxed the lowest one or few of each, and its own lowest is given. A lower form may exist."}, "known_errors": ["This sort missed our check against whether acetylacetone etches oxide powders continuously, a little or not at all, which tests only an order. Over 9 cases, the energy of an atom's whole removal from one flat face in r²SCAN+rVV10 put 7 of 20 like pairs (35%) in the measured order, where the mark was 75% and chance gives 50%. So these energies alone don't tell which oxides an acid etches. No other acid was tested. Split afterwards, 4 of 6 pairs of one valence were right, but only 3 of the other 14. The likely reason is that these energies lack the entropy of the gas that is used up, and so favour a metal that takes more ligands.", "A search with twice the effort and another seed led DFT to a form of one of the changed surfaces over 0.1 eV lower in 11 of 46 repeated cases (by up to 1.33 eV). Those repeats were made without any deeper search. On halides, slabs with 1.5 to 2.1 times the atoms changed 12 cases' energies by 0.076 eV on average (2.1% of their mean size), and by at most 0.22. VASP, on the same structures and where it found the same total moments, changed 26 cases' energies by 0.035 eV on average (1.3% of their mean size), and by at most 0.18. A finer k-mesh changed 24 cases' energies by 0.007 eV on average (0.2% of their mean size), and by at most 0.08.", "With two or more ligands on the atom, one search alone can miss a far lower form. ", "Molecules and crystals passed our check of the changes between like cases, against measured or tabulated enthalpies, which include the vibrations that these energies lack. r²SCAN+rVV10's mean errors, with their shares of the enthalpies' mean size, were 0.17 eV (5%) for 19 sublimations of halides, 0.10 eV (9%) for 13 gaseous dimers and adducts, 0.31 eV (33%) for 9 gas reactions that each exchange two to four F for Cl (half of it from InF₃ alone) and 0.33 eV (35%) for 4 reactions that form gaseous acetylacetonates. In the first two groups its values mostly lie above the enthalpies. On r²SCAN+rVV10's structures the four shares were 4, 8, 50 and 52% in HSE06-D3(BJ); 11, 10, 39 and 46% in rev-vdW-DF2; 43, 42, 41 and 53% in RPBE; 4, 5, 35 and 24% in ωB97M-V.", "Energies are electronic ones, extrapolated to no smearing, with no zero-point, thermal or entropy terms and no spin–orbit coupling. They hold for this slab and coverage, and the slab's size wasn't varied for this case.", "These are differences between minima. No barrier was calculated, nor any decomposition of the ligands, and each gas is the one written molecule, though some would condense or form larger ones."], "values": [{"quantity": "energy to take up the last ligand from its acid", "definition": "[the starting surface] + iPrOH → [the surface with 1 OiPr on its Hf atom and 1 H on its O atoms]", "eV": {"r²SCAN+rVV10": -1.99, "HSE06-D3(BJ)": -1.93, "rev-vdW-DF2": -1.69, "RPBE": -0.48, "ωB97M-V": -2.13}, "agreement": "The 4 methods with dispersion agree on the sign, and span 0.44 eV, or 22% of r²SCAN+rVV10's value. RPBE, without dispersion, has the same sign as r²SCAN+rVV10."}], "notes": ["With 1 OiPr, a ligand is mainly bonded to a neighbouring Hf atom."], "states": {"about": "All of these are r²SCAN+rVV10's, unless a key names another method. An atom's number is its place in the cell, and a bonded neighbour is any atom within about 1.3 times the sum of the covalent radii. A slab's gap and edges are those of the whole thin slab at its k-points, surface states and underside included, so they aren't the material's own. The dipole is the whole cell's, and is positive where its positive end is on top. Numbers differ from state to state. Positions are those of the reacting atom, its ligands and their bonded neighbours, or of the atoms around a vacancy, with the vacuum along +z.", "each": [{"state": "the starting surface", "formula": "Hf₃₆O₇₂", "bonded_neighbours_Å": {"Hf99": "O106 1.97, O75 1.99, O96 2.11, O78 2.24, O102 2.26, O105 2.26"}, "bonds_that_tie_it_to_the_surface_Å": {"Hf99": [1.97, 1.99, 2.11, 2.24, 2.26, 2.26]}, "bader_charges_e": {"Hf99": 2.69}, "gap_eV": {"r²SCAN+rVV10": 4.56, "HSE06-D3(BJ)": 5.67}, "band_edges_from_the_vacuum_eV": {"r²SCAN+rVV10": {"highest_filled": -6.86, "lowest_empty": -2.3}, "HSE06-D3(BJ)": {"highest_filled": -7.54, "lowest_empty": -1.87}}, "dipole_e_Å": 0.0, "positions_Å": "O75 -0.26 2.71 12.28; O78 -3.05 3.57 12.62; O96 0.09 5.15 13.83; Hf99 -1.19 3.47 13.87; O102 -2.40 1.60 14.22; O105 -2.34 5.36 14.33; O106 0.33 2.60 14.77"}, {"state": "the surface with 1 OiPr on its Hf atom and 1 H on its O atoms", "formula": "Hf₃₆C₃H₈O₇₃", "other_starts_relaxed_by_dft_lie_higher_by_eV": [0.03, 0.39], "bonded_neighbours_Å": {"Hf99": "O75 2.04, O78 2.08, O96 2.16, O106 2.17, O105 2.18, O102 2.20, O109 2.62", "H120": "O106 0.96"}, "bonds_that_tie_it_to_the_surface_Å": {"Hf99": [2.04, 2.08, 2.16, 2.17, 2.18, 2.2]}, "ligands'_bonds_to_metal_atoms_Å": ["OiPr: O109–Hf84 2.55, O109–Hf89 2.13, O109–Hf99 2.62"], "rise_from_its_starting_place_Å": 0.0, "bader_charges_e": {"Hf99": 2.74, "O109": -1.26, "sum over the ligands": -0.7}, "gap_eV": {"r²SCAN+rVV10": 4.52, "HSE06-D3(BJ)": 5.6}, "band_edges_from_the_vacuum_eV": {"r²SCAN+rVV10": {"highest_filled": -6.29, "lowest_empty": -1.78}, "HSE06-D3(BJ)": {"highest_filled": -7.0, "lowest_empty": -1.39}}, "dipole_e_Å": 0.4, "positions_Å": "O75 -0.25 2.72 12.34; O78 -2.96 3.57 12.57; Hf84 -4.19 5.42 13.41; Hf89 -4.23 2.08 13.42; O96 0.12 5.12 13.85; Hf99 -1.33 3.52 13.87; O102 -2.19 1.52 14.15; O105 -2.26 5.45 14.26; O106 0.35 2.62 14.90; O109 -3.72 3.46 14.96; C110 -3.95 3.32 16.36; C111 -3.13 4.35 17.12; C112 -5.44 3.46 16.67; H113 -3.62 2.31 16.66; H114 -3.27 4.23 18.19; H115 -3.43 5.36 16.82; H116 -2.06 4.24 16.90; H117 -5.79 4.44 16.31; H118 -5.62 3.40 17.74; H119 -6.01 2.66 16.20; H120 0.12 1.88 15.47"}, {"state": "iPrOH", "formula": "C₃H₈O", "bonded_neighbours_Å": {"H1": "O2 0.96"}, "bader_charges_e": {"H1": 0.55, "O2": -1.11}}]}, "run_times": ["r²SCAN+rVV10 relaxation in our DFT code, with the learned potential PET-MAD choosing the steps, 4 runs (108 to 120 atoms): 40 to 238 s each on 16 vCPUs (AMD EPYC, Intel Xeon).", "r²SCAN+rVV10 single point in our DFT code, with a search for lower electronic states, 4 runs (108 to 120 atoms): 88 to 411 s each on 16 vCPUs (AMD EPYC, Intel Xeon).", "search for low forms with the learned potential PET-MAD and D3(BJ), 3 runs (111 to 120 atoms): 1,332 to 4,865 s each on 16 vCPUs (AMD EPYC, Intel Xeon).", "search for low forms with the learned potential PET-MAD and D3(BJ), 2 runs (108 to 111 atoms): 1,807 to 2,414 s each on 32 vCPUs (AMD EPYC).", "rev-vdW-DF2 single point in our DFT code, with a search for lower electronic states, 2 runs (108 to 120 atoms): 42 to 77 s each on 16 vCPUs (AMD EPYC).", "RPBE single point in our DFT code, with a search for lower electronic states, 2 runs (108 to 120 atoms): 43 to 371 s each on 16 vCPUs (AMD EPYC, Intel Xeon).", "HSE06-D3(BJ) single point in our DFT code, with a search for lower electronic states (108 atoms): 19 s on one H200.", "ωB97M-V single point in our DFT code, with a search for lower electronic states (108 atoms): 45 s on one H200.", "HSE06-D3(BJ) single point in our DFT code, with a search for lower electronic states (120 atoms): 503 s on 16 vCPUs (AMD EPYC).", "ωB97M-V single point in our DFT code, with a search for lower electronic states (120 atoms): 1,950 s on 16 vCPUs (AMD EPYC).", "search for a molecule's low forms with the learned potential OrbMol-v2 (12 atoms): 19 s on 8 vCPUs (AMD EPYC).", "r²SCAN+rVV10 relaxation of a molecule in our DFT code, with the learned potential OrbMol-v2 choosing the steps (12 atoms): 18 s on 16 vCPUs (AMD EPYC).", "r²SCAN+rVV10 single point of a molecule in our DFT code, with a search for lower electronic states (12 atoms): 40 s on 8 vCPUs (AMD EPYC).", "rev-vdW-DF2 single point of a molecule in our DFT code, with a search for lower electronic states (12 atoms): 24 s on 8 vCPUs (AMD EPYC).", "RPBE single point of a molecule in our DFT code, with a search for lower electronic states (12 atoms): 14 s on 8 vCPUs (AMD EPYC).", "HSE06-D3(BJ) single point of a molecule in our DFT code, with a search for lower electronic states (12 atoms): 32 s on 8 vCPUs (AMD EPYC).", "a run of our DFT code that needed more memory (12 atoms): 41 s on 8 vCPUs (AMD EPYC).", "ωB97M-V single point of a molecule in our DFT code, with a search for lower electronic states (12 atoms): 16 s on one H200."]}